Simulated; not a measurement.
{"formula": "CdZnSn2Sb4", "space_group": "I-4", "property": "dielectric response", "method": {"name": "r²SCAN perturbation theory for the field, and r²SCAN+rVV10 finite displacements for the vibrations, at 0 K", "program": "dft", "known_error": "In our tests against measurements, in r²SCAN, electronic permittivities were typically 5% off (81 crystals)."}, "caution": "Some of these results are doubtful; see the notes after them.", "structure": {"cell": {"a": 6.396, "c": 12.789}, "sites": [["Cd", "2a", 0, 0, 0], ["Zn", "2c", 0, 0.5, 0.25], ["Sn", "2b", 0, 0, 0.5], ["Sn", "2d", 0, 0.5, 0.75], ["Sb", "8g", 0.2356, 0.2611, 0.1294]], "relaxed_in": "r²SCAN+rVV10", "starting_structure": "a calculated one from the Open Quantum Materials Database"}, "values": {"static_permittivity": null, "electronic_permittivity": null, "ionic_permittivity": null, "refractive_index": null, "principal_refractive_indices": null, "birefringence": null, "reflectance_below_the_gap": null, "electronic_polarisability_Å3_per_formula_unit": null, "static_permittivity_tensor": null, "electronic_permittivity_tensor": null, "born_charges_e": null, "infrared_active_frequencies_cm-1": null, "permittivity_that_each_adds": null, "other_optical_frequencies_cm-1": null, "highest_polar_longitudinal_frequency_cm-1": null}, "ground_state": {"method": "r²SCAN+rVV10", "program": "dft", "energy_above_hull_meV_per_atom": 4, "magnetic_order": "none"}, "notes_on_the_results": {"notes": ["The numbers that follow are only as calculated, and are too unsure to count as results. In r²SCAN+rVV10 the gap is only 0.06 eV, which is too small for us to rely on the response to a field.", "Electronic permittivity ε∞, with the ions held: 19.36 in the plane of a and b and 19.09 along c, with a mean of 19.27. Well below the gap and above the vibrations, the mean gives a refractive index of 4.390, and the birefringence is 0.031, with the lower index for a field along c.", "Born charges in e, as means over directions: Cd +1.93, Zn +1.77, Sn1 +1.68, Sn2 +1.78, Sb −1.79 (principal values −2.24, −1.70 and −1.44).", "Static permittivity, with the ions free and the cell held: 20.8 in the plane of a and b and 20.5 along c, with a mean of 20.7. Of the 1.41 that the ions add to the mean permittivity, 0.65 comes from the vibration at 188 cm⁻¹ (kinetic energy 44% Sb, 32% Sn and 23% Zn), 0.27 from that at 192 cm⁻¹ (44% Sb, 43% Zn and 13% Sn) and 0.13 from that at 176 cm⁻¹ (54% Sb and 39% Sn). The lowest vibration that adds 0.1 or more is at 136 cm⁻¹ (39% Cd, 26% Sn and 24% Zn), and adds 0.11. The polar vibrations' mean frequency, weighted by what each adds and taken over inverse squares, is 179 cm⁻¹. That leaves out those under 136 cm⁻¹, which together add only 0.04.", "Optical vibrations at Γ, without the longitudinal shift, in cm⁻¹: 38* (×2), 56*, 62* (×2), 64*, 130, 134, 136* (×2), 146, 155*, 173* (×2), 176*, 181* (×2), 184*, 188* (×2), 192*. Those marked * are infrared-active. The lowest optical vibration's kinetic energy is 47% Sb, 23% Cd, 18% Sn and 11% Zn, and the highest one's 44% Sb, 43% Zn and 13% Sn. With the field that a long polar wave brings, the highest frequency in any direction is 197 cm⁻¹.", "Spin–orbit coupling closes the gap in r²SCAN+rVV10, so these values, which leave it out, may be far off.", "The remaining notes are on the crystal's structure and ground state.", "In r²SCAN+rVV10, a gap as narrow as this crystal's is often half the real one, or less."]}, "run_times": {"this_property": ["r²SCAN+rVV10 finite-difference Γ-point phonons with their ground state (8 atoms, 128 k-points): 6.8 min on 16 vCPUs (Intel Xeon).", "r²SCAN DFPT permittivity and Born charges with their ground state (8 atoms, 128 k-points, 3,360-point k-mesh for the field's response in a reduced basis): 22 min on 32 vCPUs (AMD EPYC).", "Together these used 14 vCPU-hours."]}}